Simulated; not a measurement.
{"step": "CCH2CH2CCCHCHC* → CCHCH2CCCHCHC* + H*", "face": "Ru(0001)", "about": "Part of a network of reactions for the thermal atomic layer deposition of Ru on itself. The slab was cut from the crystal at rev-vdW-DF2's lattice (a = 2.711, c = 4.276 Å), and is 6.4 Å thick, with its lowest 50% of atoms held. In rev-vdW-DF2's tests of this slab with Cl, CO and an adatom, a finer k-mesh than the energies' moved an energy of adsorption by up to 0.01 eV (0.5%), a wider cell (where the site was the same) by 0.01 eV (0.6%), and more held layers by 0.07 eV (3.3%), where the percentages are of those energies' mean size.", "method": "Plane-wave PAW DFT in our DFT code. rev-vdW-DF2 made the structures and vibrations, from starts that learned potentials proposed, and r²SCAN+rVV10, optB88-vdW and RPBE are single points on those structures. optB88-vdW is close kin to rev-vdW-DF2, so their agreement shows little, and RPBE has no dispersion, so it binds large fragments too weakly. A star marks what is adsorbed. Each fragment is alone in its cell on a clean face, where a film that grows is crowded and rough. Energies are electronic, with no zero-point energy unless they say so. The slab is Ru64, with its lowest 32 atoms held, in a cell of 1.02 nm² by 22.5 Å, with a dipole correction. Its k-mesh is 2×2 shifted for structures and 3×3 shifted for energies, which are extrapolated from a Gaussian smearing of 0.2 eV. Each energy had a search for lower electronic states. rev-vdW-DF2's also tested for a magnet, and the other methods have spin only where it found one. Wavenumbers are with the slab held still, so by the reduced mass the stretch of a bond to one of its atoms is too low, by up to about half where that atom is much the lighter. Reactants and products are each at their lowest found, and apart, from runs that aren't among those timed here. Atoms count as bonded within 1.22 times the sum of their covalent radii plus 0.1 Å, and hollows of different stacking aren't told apart.", "search": "The learned potential PET-MAD began 18 scans and 40 guesses with the bonds half made, and refined the lowest, which it also tried at 24 other places. Another learned potential climbed from 32 copies of the lowest tops. DFT tried 2 of the lowest paths, and a lower one may exist. Moves between sites and conformers are taken to be faster than the step. One calculator jumped between all these structures, which is the likely cause of any warning on its trajectory's energy.", "known_errors": ["Against 15 barriers of small molecules on Ru, Rh, Ir and NiAl, derived from measurements (three are those of functionals that match molecular beams, one of them RPBE), the mean absolute error was 0.41 eV (46% of the mean size) in rev-vdW-DF2, 0.50 (55%) in r²SCAN+rVV10, 0.35 (39%) in optB88-vdW and 0.16 (18%) in RPBE. On average rev-vdW-DF2 put the 7 from the gas 0.56 eV (77%) too low, the 5 splittings on the surface 0.29 eV (31%) too low and the 3 recombinations 0.28 eV (22%) too high. In rev-vdW-DF2, 29 differences between them of over 0.2 eV (0.87 on average) were 58% off, and 86% had the right sign. So rev-vdW-DF2 missed our pass mark (0.2 eV and 25%, with differences under 50% off and 85% right in sign). RPBE met it. Trends between faces are barely tested. No measured case had a halogen, a precursor or a large ligand, or was on Mo or a silicide.", "A random 162 steps were searched again on PET-MAD alone, about three times as hard and from another seed. In rev-vdW-DF2 its top was over 0.1 eV lower (about 14% of a typical barrier) in 24, and that much higher in 11. Only 10 of the lower ones were converged saddles that lead to the products, and those were at most 0.5 eV lower.", "As a test of the program alone, VASP made r²SCAN+rVV10 single points on the same structures for 1099 steps of smaller fragments without spin. Its barriers differed from our DFT code's by a mean 0.004 eV (0.6% of their mean size), and by at most 0.03."], "outcome": "The top is a saddle that was converged on DFT's forces, with a negative curvature along its mode. DFT relaxations from its two sides gave the structures before and after it. Those could stop at 0.05 eV/Å, so either may be a shelf and no true minimum.", "top_above_the_reactants_eV": {"rev-vdW-DF2": 0.5, "r²SCAN+rVV10": 0.46, "optB88-vdW": 0.58, "RPBE": 0.67, "range": "0.21 eV, 38% of their mean size (0.12 eV without RPBE)"}, "reaction_energy_eV": {"rev-vdW-DF2": -0.14, "r²SCAN+rVV10": -0.2, "optB88-vdW": -0.07, "RPBE": 0.02, "range": "0.22 eV, 205% of their mean size (0.13 eV without RPBE)", "signs": "too near zero to tell"}, "rates": {"about": "By transition-state theory, at kT/h over the highest in free energy of the top and the two sides, with no tunnelling, diffusion or count of equivalent paths. Where two fragments meet, a constant is per site, and is to be multiplied by both coverages. The adsorbate's atoms vibrate harmonically on a rigid slab, with imaginary modes and those under 50 cm⁻¹ raised to that, which understates the entropy of what is loosely bound.", "°C": [200, 300, 400], "forward": {"rev-vdW-DF2_zero_point_change_to_the_top_eV": -0.12, "rev-vdW-DF2_prefactor_over_the_top_at_300_°C_per_s": "6.1e+12", "log10_rate_constant_per_s": {"rev-vdW-DF2": [8.7, 9.5, 10.0], "r²SCAN+rVV10": [9.2, 9.8, 10.3], "optB88-vdW": [7.9, 8.8, 9.4], "RPBE": [6.9, 8.0, 8.7], "range": [2.3, 1.8, 1.6], "range_without_RPBE": [1.3, 1.0, 0.9]}}, "backward": {"rev-vdW-DF2_zero_point_change_to_the_top_eV": 0.0, "rev-vdW-DF2_prefactor_over_the_top_at_300_°C_per_s": "8.9e+12", "log10_rate_constant_per_s": {"rev-vdW-DF2": [6.2, 7.4, 8.2], "r²SCAN+rVV10": [5.9, 7.2, 8.1], "optB88-vdW": [6.0, 7.2, 8.1], "RPBE": [6.0, 7.2, 8.1], "range": [0.3, 0.2, 0.1], "range_without_RPBE": [0.3, 0.2, 0.1]}}}, "in_rev-vdW-DF2": {"apart": {"CCH2CH2CCCHCHC*": "C to 3 Ru (×2); C to 1 Ru (×2); C to 2 Ru (×2)", "CCHCH2CCCHCHC*": "C to 3 Ru (×2); C to 1 Ru (×2); C to 2 Ru (×2)", "H*": "H to 3 Ru"}, "along_the_path": {"before": {"eV_against_the_top_on_the_structures_mesh": -0.15, "parting_C11–H13_Å": 1.18, "bonded": "C to 3 Ru (×2); C to 1 Ru (×2); C to 2 Ru (×2); H to 1 Ru"}, "top": {"eV_against_the_top_on_the_structures_mesh": 0.0, "parting_C11–H13_Å": 1.56, "bonded": "C to 3 Ru (×2); C to 1 Ru (×2); C to 2 Ru (×2); H to 1 Ru"}, "after": {"eV_against_the_top_on_the_structures_mesh": -0.51, "parting_C11–H13_Å": 2.54, "bonded": "C to 3 Ru (×2); C to 1 Ru (×2); C to 2 Ru (×2); H to 3 Ru"}}, "at_the_top": {"bonds_to_the_slab_Å": {"C1–Ru(s)": [1.96, 2.06, 2.06], "C2–Ru(s)": [2.28], "C6–Ru(s)": [2.04, 2.21], "C7–Ru(s)": [2.04, 2.28], "C11–Ru(s)": [2.3], "H13–Ru(s)": [1.7], "C14–Ru(s)": [1.96, 2.05, 2.05]}, "own_bonds_Å": {"C1–C2": 1.44, "C2–C4": 1.42, "C4–C6": 1.43, "C6–C7": 1.38, "C7–C8": 1.51, "C8–C11": 1.52, "C11–C14": 1.44}, "bader_charge_e": -1.35, "bader_charges_e": {"C1": -0.48, "C2": -0.07, "C4": -0.03, "C6": -0.3, "C7": -0.2, "C8": 0.07, "C11": -0.05, "C14": -0.47}, "work_function_eV": {"clean": 5.3, "with_it": 4.22}, "d_band_centre_of_the_bonded_atoms_when_clean_eV": -1.46, "largest_move_of_a_slab_atom_Å": 0.29, "wavenumbers_cm-1": "844i 154 172 213 260 292 308 329 385 414 424 483 509 511 519 572 644 692 731 759 836 860 926 948 1012 1033 1059 1135 1141 1147 1224 1297 1304 1324 1406 1510 1745 2901 2967 3004 3055 3071", "structure_Å": "C1 0.00 0.00 1.32; C2 -1.06 -0.28 2.25; H3 -1.10 -1.19 2.86; C4 -1.98 0.78 2.44; H5 -2.82 0.70 3.14; C6 -1.72 2.00 1.75; C7 -1.03 3.20 1.80; C8 -0.09 3.63 2.91; H9 -0.12 2.92 3.76; H10 -0.36 4.63 3.28; C11 1.31 3.61 2.30; H12 2.15 3.89 2.95; H13 1.35 5.00 1.58; C14 1.50 2.58 1.32; Ru(s) -0.08 1.78 0.29; Ru(s) 1.36 -0.67 0.08; Ru(s) -1.48 -0.65 0.04; Ru(s) -2.84 1.72 0.07; Ru(s) -1.42 4.15 0.04; Ru(s) 1.33 4.20 0.08; Ru(s) 2.76 1.74 0.07"}}, "run_times": ["a search for a fragment's poses with the learned potential PET-MAD (78 atoms): 475 s on 16 vCPUs (AMD EPYC).", "a search for a step's saddles with the learned potential PET-MAD (78 atoms): 1,217 s on 16 vCPUs (Intel Xeon).", "rev-vdW-DF2 search for a saddle and its ends in our DFT code, with the learned potential PET-MAD choosing the steps (78 atoms): 1,313 s on 16 vCPUs (Intel Xeon).", "rev-vdW-DF2 relaxation of a slab in our DFT code (64 atoms): 29 s on 16 vCPUs (AMD EPYC).", "rev-vdW-DF2 single point on a slab in our DFT code, with a search for lower electronic states, 3 runs (64 to 78 atoms): 16 to 384 s each on 16 vCPUs (AMD EPYC, Intel Xeon).", "r²SCAN+rVV10 single point on a slab in our DFT code, with a search for lower electronic states, 2 runs (64 to 78 atoms): 130 to 207 s each on 16 vCPUs (AMD EPYC, Intel Xeon).", "optB88-vdW single point on a slab in our DFT code, with a search for lower electronic states, 2 runs (64 to 78 atoms): 32 to 88 s each on 16 vCPUs (AMD EPYC, Intel Xeon).", "RPBE single point on a slab in our DFT code, with a search for lower electronic states, 2 runs (64 to 78 atoms): 24 to 59 s each on 16 vCPUs (AMD EPYC).", "searches for saddles and their ends with a learned potential, and not DFT (78 atoms): 12 s on one shared H100.", "rev-vdW-DF2 force constants of an adsorbate by finite differences in our DFT code, 3 runs (78 atoms): 256 to 1,517 s each on 16 vCPUs (AMD EPYC, Intel Xeon)."]}